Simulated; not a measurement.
{"subject": "A step of wet etching: the Si–N bond of SiF₃–NHCH₃, attacked in water by F⁻, with 3 further water molecules", "context": "The cluster is a free molecule that stands for one site of SiCN, with no lattice to hold it. The etchant is met in ammonium fluoride and buffered HF. Clusters and etchants are crossed systematically, so this needn't be a workable etch, and one step's rate isn't a film's etch rate.", "cluster_smiles": "C[NH:2][Si:1](F)(F)F", "etchant_smiles": "[F-:3]", "numbered_atoms": "1 is the centre, 2 leaves it, and 3 or an atom like it attacks. Protons on N, O, S and halogens are free to move, so the names are of the starting forms.", "total_charge": -1, "method": {"search": "A learned potential (OrbMol-v2), with a correction for the solvent that we fitted to DFT, searched at random for the complexes, intermediates and saddles, with protons passing directly or by way of the other molecules. It kept only paths on which the named etchant breaks the named bond, though a water may bind the centre too, and which leave the cluster's other bonds whole. So an attack by another of the molecules, on another bond or on a capping group may be faster. Most of that search ran on a quicker network that we taught to copy the potential, which then refined the lowest. All structures are closed shells, so no path by way of radicals, or of the solid's own electrons and holes, was searched.", "structures_and_vibrations": "B3LYP-D4 in PySCF, in a C-PCM continuum of water with SMD's radii (but at least 2 Å for metals), then converged the lowest candidates, followed each saddle downhill to both its ends by relaxations in short steps, and gave the vibrations, by differences of its forces. Its basis is def2-SVP on H to F, and def2-TZVP on heavier atoms without the main groups' f functions, with diffuse functions on N, chalcogens and halogens. Every structure, vibration and energy here is from DFT or beyond. ", "energies": "Final energies are single points by PySCF, in the def2-TZVPD basis with density fitting, in SMD's continuum of water at 25 °C, with SMD18's radii for Br and I and at least 2 Å for each metal. Elements past Kr have def2's scalar-relativistic core potentials, and there is no other relativity, no spin–orbit coupling and no counterpoise correction. The second continuum is C-PCM, with 1.2 times the van der Waals radii (1.32 Å for H, and at least 2.4 Å for metals) and no surface tensions. The values in a vacuum are on the same structures. There most ions with two or more negative charges don't bind their last electrons, which only the basis holds in. CCSD(T) is a composite estimate of its basis limit in a vacuum, with ωB97M-V's solvation energy added: Hartree–Fock in quadruple zeta, MP2's correlation extrapolated from triple and quadruple zeta (both by PySCF), and Psi4's DLPNO-CCSD(T) less its local MP2 in triple zeta, with its normal cut-offs, but for a tight one on pairs and looser ones on triples. The bases are jun-cc-pV(n+d)Z for H, B to F and Al to Cl, cc-pwCVnZ for the d block, and aug-cc-pwCVnZ less its highest diffuse shell for the heavier p block, with core potentials from Cu on. The d block's outer cores and the heavier p block's d shells are correlated, and other cores are frozen. On 14 small reactions of ours, the local approximation was 0.014 eV (0.6% of their mean size) from canonical CCSD(T) on average, and at most 0.04 eV (3%), and bound every complex a little too weakly.", "charges_and_bond_orders": "Charges, Wiberg's bond orders (both in intrinsic atomic orbitals) and frontier levels are ωB97M-V's in SMD. Atoms are numbered by their lines in that point's own structure, and angles are in degrees.", "free_energies": "A free energy adds to each method's energy the zero-point and thermal terms of a rigid rotor and harmonic oscillator, with Grimme's free-rotor entropy for soft modes, at 1 mol/L. Each state is the lowest arrangement that was found for it, with no symmetry number or entropy of conformers, so values are for one bond. Changes of conformer and of hydrogen bonds, the moves of protons away from an intermediate's centre or within the reactants' and products' complexes, and a metal's uptake of water are all taken to be fast.", "barriers_and_rates": "The barrier is the largest rise in free energy along the path, from the separate reactants, their complex, or any intermediate that is reached before that rise's top. B3LYP-D4, with estimated thermal terms, judges which minima off the path are so reached. But where such a minimum seemed deep enough to raise the barrier, and its way in lay within about 30 kJ/mol of that top, ωB97M-V at 25 °C settles it for all methods. Every method's barrier is along the path that is lowest by ωB97M-V, which needn't be its own lowest. Rates are Eyring's, with no tunnelling or recrossing. The continuum is that of pure water at 25 °C at every temperature, which is a rough stand-in for a hot or concentrated bath, and its own entropy is counted in the energy. Bringing molecules together costs a gas's entropy here, so a barrier from the separate reactants probably grows too fast with temperature, by roughly 15 kJ/mol in 100 K, and these rates give no reliable activation energy."}, "known_errors": "These calculations missed their check against measurements, in every method. On 31 measured rates of molecules in water, ωB97M-V's barriers are 13 kJ/mol (17%) off on average, which is over a hundredfold in rate. It orders 49 of 53 clearly different pairs of molecules' rates rightly, but its differences are about as far off as the measured ones are large. Against 19 etch rates of Si, Ge and their compounds, each taken as one site's barrier, it's 27 kJ/mol (30%) off, and orders only 16 of 21 clear pairs rightly, so it doesn't predict selectivities. Its 22 activation energies are 30 kJ/mol (51%) too low on average. No molecule tested an oxidation, fluoride's attack on Si, or any bond of Si or Ge but Si–O, and nothing tested HfO₂, ZrO₂, a low-k film or any III–V compound but AlN. For Si–N bonds, ωB97M-V's barriers are 38 kJ/mol (40%) too low on average against six etch rates of silicon nitride, and they wrongly make it faster than silica in dilute HF. In our own tests, three new searches in place of the one, with an earlier and less thorough way of following them up, moved 102 barriers by 4 kJ/mol (6%) on average, 13 of them by over 10, and by at most 26. Converging and vibrating the structures again in a triple-zeta basis on every atom moved 21 smaller cases' barriers by 1.2 kJ/mol (1.4%) on average, and by at most 4. The forces leave out the grid's response. Adding it, on a finer grid, moved 34 structures' free energies by 0.3 kJ/mol on average (0.4% of a typical barrier), and by at most 3.", "separate_reactants": {"about": "The zero of every level is the cluster alone at 1 mol/L, and the etchant together with its waters at 1 mol/L, each in the continuum.", "cluster": {"centre": "Si3", "centre's_charge": 2.08, "centre's_neighbours": [{"atoms": "Si3–N2", "group": "NH(C), which leaves", "length_ang": 1.656, "bond_order": 0.89, "charge": -0.91, "hydrogen_bonds_accepted": 0}, {"atoms": "Si3–F4", "group": "F", "length_ang": 1.6, "bond_order": 0.64, "charge": -0.58, "hydrogen_bonds_accepted": 0, "angle_from_the_leaving_atom": 117}, {"atoms": "Si3–F5", "group": "F", "length_ang": 1.595, "bond_order": 0.65, "charge": -0.58, "hydrogen_bonds_accepted": 0, "angle_from_the_leaving_atom": 113}, {"atoms": "Si3–F6", "group": "F", "length_ang": 1.592, "bond_order": 0.65, "charge": -0.57, "hydrogen_bonds_accepted": 0, "angle_from_the_leaving_atom": 111}], "highest_filled_eV": -9.917, "lowest_empty_eV": 0.813}, "etchant_with_its_waters": {"molecules": "F⁻ + 3 H₂O", "highest_filled_eV": -11.043, "imaginary_modes_counted_as_real_per_cm": ["44i"]}}, "mechanism": "associative: the centre takes a new group, and the bond breaks afterwards", "lowest_path_found": [{"point": "the reactants' complex", "molecules": "SiCH₄NF₃ + F⁻ + 3 H₂O", "free_energy_at_25_C_kJ_per_mol": {"ωB97M-V": 25.4, "PBE0-D3(BJ)": 25.4, "r²SCAN-D4": 21.7, "LC-ωPBE-D3(BJ)": 28.7, "CCSD(T)": 26.4, "ωB97M-V in C-PCM": 30.8}, "energy_without_thermal_terms_by_ωB97M-V_kJ_per_mol": -31.0, "centre": "Si3", "centre's_charge": 2.06, "centre's_neighbours": [{"atoms": "Si3–N2", "group": "NH(C), which leaves", "length_ang": 1.651, "bond_order": 0.9, "charge": -0.91, "hydrogen_bonds_accepted": 0}, {"atoms": "Si3–F4", "group": "F", "length_ang": 1.597, "bond_order": 0.64, "charge": -0.57, "hydrogen_bonds_accepted": 0, "angle_from_the_leaving_atom": 111}, {"atoms": "Si3–F5", "group": "F", "length_ang": 1.602, "bond_order": 0.64, "charge": -0.58, "hydrogen_bonds_accepted": 0, "angle_from_the_leaving_atom": 118}, {"atoms": "Si3–F6", "group": "F", "length_ang": 1.597, "bond_order": 0.65, "charge": -0.58, "hydrogen_bonds_accepted": 0, "angle_from_the_leaving_atom": 112}]}, {"point": "held point 1", "what": "No lower saddle was found for this part, in which Si3–F7 forms. In its place this is the structure relaxed with Si3–F7 held apart, from which DFT falls to the bonded side when it's let go.", "force_left_on_that_bond_eV_per_ang": 0.03, "free_energy_at_25_C_kJ_per_mol": {"ωB97M-V": 26.9, "PBE0-D3(BJ)": 28.8, "r²SCAN-D4": 23.5, "LC-ωPBE-D3(BJ)": 29.8, "CCSD(T)": 29.0, "ωB97M-V in C-PCM": 30.9}, "energy_without_thermal_terms_by_ωB97M-V_kJ_per_mol": -26.3, "centre": "Si3", "centre's_charge": 2.06, "centre's_neighbours": [{"atoms": "Si3–N2", "group": "NH(C), which leaves", "length_ang": 1.654, "bond_order": 0.89, "charge": -0.9, "hydrogen_bonds_accepted": 0}, {"atoms": "Si3–F4", "group": "F", "length_ang": 1.596, "bond_order": 0.65, "charge": -0.57, "hydrogen_bonds_accepted": 0, "angle_from_the_leaving_atom": 110}, {"atoms": "Si3–F5", "group": "F", "length_ang": 1.596, "bond_order": 0.65, "charge": -0.57, "hydrogen_bonds_accepted": 0, "angle_from_the_leaving_atom": 114}, {"atoms": "Si3–F6", "group": "F", "length_ang": 1.602, "bond_order": 0.64, "charge": -0.58, "hydrogen_bonds_accepted": 0, "angle_from_the_leaving_atom": 118}, {"atoms": "Si3–F7", "group": "F", "length_ang": 3.279, "bond_order": 0, "charge": -0.69, "hydrogen_bonds_accepted": 4, "angle_from_the_leaving_atom": 61}], "other_imaginary_modes_counted_as_real_per_cm": ["38i"]}, {"point": "intermediate 1", "what": "an adduct", "molecules": "SiCH₄NF₄⁻ + 3 H₂O", "free_energy_at_25_C_kJ_per_mol": {"ωB97M-V": -26.4, "PBE0-D3(BJ)": -22.3, "r²SCAN-D4": -29.0, "LC-ωPBE-D3(BJ)": -20.2, "CCSD(T)": -24.4, "ωB97M-V in C-PCM": -30.9}, "energy_without_thermal_terms_by_ωB97M-V_kJ_per_mol": -98.5, "centre": "Si3", "centre's_charge": 2.0, "centre's_neighbours": [{"atoms": "Si3–N2", "group": "NH(C), which leaves", "length_ang": 1.726, "bond_order": 0.75, "charge": -0.87, "hydrogen_bonds_accepted": 1}, {"atoms": "Si3–F4", "group": "F", "length_ang": 1.646, "bond_order": 0.59, "charge": -0.61, "hydrogen_bonds_accepted": 0, "angle_from_the_leaving_atom": 121}, {"atoms": "Si3–F5", "group": "F", "length_ang": 1.644, "bond_order": 0.59, "charge": -0.61, "hydrogen_bonds_accepted": 0, "angle_from_the_leaving_atom": 125}, {"atoms": "Si3–F6", "group": "F", "length_ang": 1.713, "bond_order": 0.49, "charge": -0.62, "hydrogen_bonds_accepted": 1, "angle_from_the_leaving_atom": 92}, {"atoms": "Si3–F7", "group": "F", "length_ang": 1.7, "bond_order": 0.51, "charge": -0.65, "hydrogen_bonds_accepted": 0, "angle_from_the_leaving_atom": 91}]}, {"point": "saddle 1", "what": "Between the two ends of its descents, Si3–O9 forms.", "unstable_mode_per_cm": "63i", "that_mode_mostly_changes": ["Si3–O9"], "free_energy_at_25_C_kJ_per_mol": {"ωB97M-V": 10.4, "PBE0-D3(BJ)": 21.9, "r²SCAN-D4": 8.2, "LC-ωPBE-D3(BJ)": 21.0, "CCSD(T)": 16.9, "ωB97M-V in C-PCM": 9.2}, "energy_without_thermal_terms_by_ωB97M-V_kJ_per_mol": -68.0, "note": "By ωB97M-V, with the thermal terms, it lies under a neighbouring minimum, and so is no barrier from that side.", "centre": "Si3", "centre's_charge": 1.96, "centre's_neighbours": [{"atoms": "Si3–N2", "group": "NH(C), which leaves", "length_ang": 1.775, "bond_order": 0.68, "charge": -0.84, "hydrogen_bonds_accepted": 1}, {"atoms": "Si3–F4", "group": "F", "length_ang": 1.712, "bond_order": 0.49, "charge": -0.62, "hydrogen_bonds_accepted": 1, "angle_from_the_leaving_atom": 89}, {"atoms": "Si3–F5", "group": "F", "length_ang": 1.685, "bond_order": 0.52, "charge": -0.64, "hydrogen_bonds_accepted": 0, "angle_from_the_leaving_atom": 93}, {"atoms": "Si3–F6", "group": "F", "length_ang": 1.681, "bond_order": 0.55, "charge": -0.63, "hydrogen_bonds_accepted": 0, "angle_from_the_leaving_atom": 160}, {"atoms": "Si3–F7", "group": "F", "length_ang": 1.659, "bond_order": 0.55, "charge": -0.63, "hydrogen_bonds_accepted": 0, "angle_from_the_leaving_atom": 103}, {"atoms": "Si3–O9", "group": "OH₂", "length_ang": 2.4, "bond_order": 0.17, "charge": -0.73, "hydrogen_bonds_accepted": 0, "angle_from_the_leaving_atom": 84}]}, {"point": "intermediate 2", "what": "an adduct", "molecules": "SiCH₆NOF₄⁻ + 2 H₂O", "free_energy_at_25_C_kJ_per_mol": {"ωB97M-V": 12.0, "PBE0-D3(BJ)": 18.9, "r²SCAN-D4": 3.6, "LC-ωPBE-D3(BJ)": 18.6, "CCSD(T)": 21.9, "ωB97M-V in C-PCM": 5.6}, "energy_without_thermal_terms_by_ωB97M-V_kJ_per_mol": -71.7, "centre": "Si3", "centre's_charge": 1.94, "centre's_neighbours": [{"atoms": "Si3–N2", "group": "NH(C), which leaves", "length_ang": 1.822, "bond_order": 0.6, "charge": -0.82, "hydrogen_bonds_accepted": 1}, {"atoms": "Si3–F4", "group": "F", "length_ang": 1.705, "bond_order": 0.5, "charge": -0.66, "hydrogen_bonds_accepted": 0, "angle_from_the_leaving_atom": 89}, {"atoms": "Si3–F5", "group": "F", "length_ang": 1.701, "bond_order": 0.5, "charge": -0.65, "hydrogen_bonds_accepted": 0, "angle_from_the_leaving_atom": 94}, {"atoms": "Si3–F6", "group": "F", "length_ang": 1.714, "bond_order": 0.51, "charge": -0.65, "hydrogen_bonds_accepted": 0, "angle_from_the_leaving_atom": 172}, {"atoms": "Si3–F7", "group": "F", "length_ang": 1.696, "bond_order": 0.52, "charge": -0.65, "hydrogen_bonds_accepted": 0, "angle_from_the_leaving_atom": 96}, {"atoms": "Si3–O9", "group": "OH₂", "length_ang": 1.965, "bond_order": 0.35, "charge": -0.7, "hydrogen_bonds_accepted": 0, "angle_from_the_leaving_atom": 88}]}, {"point": "saddle 2", "what": "Between the two ends of its descents, H16 moves from O8 to O10, H18 moves from O9 to O8 and H20 moves from O10 to N2.", "unstable_mode_per_cm": "826i", "that_mode_mostly_changes": ["N2–H20", "O10–H20"], "free_energy_at_25_C_kJ_per_mol": {"ωB97M-V": 9.9, "PBE0-D3(BJ)": 12.4, "r²SCAN-D4": -5.7, "LC-ωPBE-D3(BJ)": 13.3, "CCSD(T)": 20.5, "ωB97M-V in C-PCM": 4.5}, "energy_without_thermal_terms_by_ωB97M-V_kJ_per_mol": -67.2, "note": "By ωB97M-V, with the thermal terms, it lies under a neighbouring minimum, and so is no barrier from that side.", "centre": "Si3", "centre's_charge": 1.95, "centre's_neighbours": [{"atoms": "Si3–N2", "group": "NH(C), which leaves", "length_ang": 1.851, "bond_order": 0.56, "charge": -0.76, "hydrogen_bonds_accepted": 1}, {"atoms": "Si3–F4", "group": "F", "length_ang": 1.701, "bond_order": 0.5, "charge": -0.66, "hydrogen_bonds_accepted": 0, "angle_from_the_leaving_atom": 89}, {"atoms": "Si3–F5", "group": "F", "length_ang": 1.696, "bond_order": 0.51, "charge": -0.65, "hydrogen_bonds_accepted": 0, "angle_from_the_leaving_atom": 93}, {"atoms": "Si3–F6", "group": "F", "length_ang": 1.706, "bond_order": 0.52, "charge": -0.65, "hydrogen_bonds_accepted": 0, "angle_from_the_leaving_atom": 173}, {"atoms": "Si3–F7", "group": "F", "length_ang": 1.693, "bond_order": 0.52, "charge": -0.65, "hydrogen_bonds_accepted": 0, "angle_from_the_leaving_atom": 94}, {"atoms": "Si3–O9", "group": "OH₂", "length_ang": 1.933, "bond_order": 0.37, "charge": -0.7, "hydrogen_bonds_accepted": 0, "angle_from_the_leaving_atom": 88}], "other_changing_bonds": [{"atoms": "N2–H20", "length_ang": 1.359, "bond_order": 0.37}, {"atoms": "O8–H18", "length_ang": 1.568, "bond_order": 0.17}, {"atoms": "O9–H18", "length_ang": 1.02, "bond_order": 0.66}, {"atoms": "O10–H20", "length_ang": 1.17, "bond_order": 0.48}]}, {"point": "intermediate 3", "what": "an adduct", "molecules": "SiCH₆NOF₄⁻ + 2 H₂O", "free_energy_at_25_C_kJ_per_mol": {"ωB97M-V": -80.4, "PBE0-D3(BJ)": -68.4, "r²SCAN-D4": -82.6, "LC-ωPBE-D3(BJ)": -74.2, "CCSD(T)": -75.5, "ωB97M-V in C-PCM": -80.9}, "energy_without_thermal_terms_by_ωB97M-V_kJ_per_mol": -170.7, "centre": "Si3", "centre's_charge": 1.96, "centre's_neighbours": [{"atoms": "Si3–N2", "group": "NH₂(C), which leaves", "length_ang": 1.983, "bond_order": 0.41, "charge": -0.61, "hydrogen_bonds_accepted": 0}, {"atoms": "Si3–F4", "group": "F", "length_ang": 1.701, "bond_order": 0.5, "charge": -0.65, "hydrogen_bonds_accepted": 0, "angle_from_the_leaving_atom": 91}, {"atoms": "Si3–F5", "group": "F", "length_ang": 1.71, "bond_order": 0.5, "charge": -0.66, "hydrogen_bonds_accepted": 0, "angle_from_the_leaving_atom": 86}, {"atoms": "Si3–F6", "group": "F", "length_ang": 1.695, "bond_order": 0.52, "charge": -0.65, "hydrogen_bonds_accepted": 0, "angle_from_the_leaving_atom": 176}, {"atoms": "Si3–F7", "group": "F", "length_ang": 1.719, "bond_order": 0.47, "charge": -0.63, "hydrogen_bonds_accepted": 1, "angle_from_the_leaving_atom": 86}, {"atoms": "Si3–O8", "group": "OH", "length_ang": 1.749, "bond_order": 0.57, "charge": -0.91, "hydrogen_bonds_accepted": 1, "angle_from_the_leaving_atom": 89}]}, {"point": "saddle 3", "what": "Between the two ends of its descents, Si3–N2 breaks.", "unstable_mode_per_cm": "92i", "that_mode_mostly_changes": ["N2–Si3"], "free_energy_at_25_C_kJ_per_mol": {"ωB97M-V": -36.7, "PBE0-D3(BJ)": -24.9, "r²SCAN-D4": -38.0, "LC-ωPBE-D3(BJ)": -24.5, "CCSD(T)": -33.9, "ωB97M-V in C-PCM": -40.6}, "energy_without_thermal_terms_by_ωB97M-V_kJ_per_mol": -113.4, "centre": "Si3", "centre's_charge": 2.04, "centre's_neighbours": [{"atoms": "Si3–N2", "group": "NH₂(C), which leaves", "length_ang": 3.226, "bond_order": 0.05, "charge": -0.69, "hydrogen_bonds_accepted": 0}, {"atoms": "Si3–F4", "group": "F", "length_ang": 1.696, "bond_order": 0.51, "charge": -0.62, "hydrogen_bonds_accepted": 1, "angle_from_the_leaving_atom": 89}, {"atoms": "Si3–F5", "group": "F", "length_ang": 1.637, "bond_order": 0.58, "charge": -0.61, "hydrogen_bonds_accepted": 0, "angle_from_the_leaving_atom": 177}, {"atoms": "Si3–F6", "group": "F", "length_ang": 1.646, "bond_order": 0.58, "charge": -0.61, "hydrogen_bonds_accepted": 0, "angle_from_the_leaving_atom": 73}, {"atoms": "Si3–F7", "group": "F", "length_ang": 1.69, "bond_order": 0.53, "charge": -0.64, "hydrogen_bonds_accepted": 0, "angle_from_the_leaving_atom": 84}, {"atoms": "Si3–O9", "group": "OH", "length_ang": 1.68, "bond_order": 0.68, "charge": -0.88, "hydrogen_bonds_accepted": 1, "angle_from_the_leaving_atom": 70}]}, {"point": "the products' complex", "molecules": "SiH₂O₂F₄²⁻ + CH₆N⁺ + H₂O", "free_energy_at_25_C_kJ_per_mol": {"ωB97M-V": -74.8, "PBE0-D3(BJ)": -64.0, "r²SCAN-D4": -80.6, "LC-ωPBE-D3(BJ)": -69.5, "CCSD(T)": -64.6, "ωB97M-V in C-PCM": -78.9}, "energy_without_thermal_terms_by_ωB97M-V_kJ_per_mol": -159.9, "centre": "Si3", "centre's_charge": 1.95, "centre's_neighbours": [{"atoms": "Si3–N2", "group": "NH₃(C), which leaves", "length_ang": 3.746, "bond_order": 0, "charge": -0.48, "hydrogen_bonds_accepted": 0}, {"atoms": "Si3–F4", "group": "F", "length_ang": 1.727, "bond_order": 0.49, "charge": -0.67, "hydrogen_bonds_accepted": 0}, {"atoms": "Si3–F5", "group": "F", "length_ang": 1.73, "bond_order": 0.48, "charge": -0.67, "hydrogen_bonds_accepted": 0}, {"atoms": "Si3–F6", "group": "F", "length_ang": 1.719, "bond_order": 0.48, "charge": -0.67, "hydrogen_bonds_accepted": 0}, {"atoms": "Si3–F7", "group": "F", "length_ang": 1.73, "bond_order": 0.49, "charge": -0.67, "hydrogen_bonds_accepted": 0}, {"atoms": "Si3–O8", "group": "OH", "length_ang": 1.764, "bond_order": 0.54, "charge": -0.91, "hydrogen_bonds_accepted": 1}, {"atoms": "Si3–O10", "group": "OH", "length_ang": 1.786, "bond_order": 0.53, "charge": -0.92, "hydrogen_bonds_accepted": 1}], "imaginary_modes_counted_as_real_per_cm": ["7i"]}], "barrier": {"at_25_C_kJ_per_mol": {"ωB97M-V": 43.7, "PBE0-D3(BJ)": 44.2, "r²SCAN-D4": 44.6, "LC-ωPBE-D3(BJ)": 49.7, "CCSD(T)": 46.3, "ωB97M-V in C-PCM": 40.2}, "range_over_the_methods_kJ_per_mol": 9.5, "that_range_as_percent_of_ωB97M-V's_barrier": 22, "by_ωB97M-V_it_runs": "from intermediate 3 to saddle 3", "its_parts_by_ωB97M-V_kJ_per_mol": {"energy_in_a_vacuum": 19.8, "the_continuum": 37.5, "zero_point_energy": -8.9, "thermal_enthalpy": 2.4, "minus_T_times_entropy": -7.1}, "the_same_rise_by_the_structures'_B3LYP-D4_kJ_per_mol": 50.7}, "rates": [{"celsius": 25, "barrier_by_ωB97M-V_kJ_per_mol": 43.7, "log10_of_the_rate_per_second_with_1_mol_per_L_of_etchant": {"ωB97M-V": 5.1, "PBE0-D3(BJ)": 5.1, "r²SCAN-D4": 5.0, "LC-ωPBE-D3(BJ)": 4.1, "CCSD(T)": 4.7, "ωB97M-V in C-PCM": 5.7}}, {"celsius": 80, "barrier_by_ωB97M-V_kJ_per_mol": 42.8, "log10_of_the_rate_per_second_with_1_mol_per_L_of_etchant": {"ωB97M-V": 6.5, "PBE0-D3(BJ)": 6.2, "r²SCAN-D4": 6.4, "LC-ωPBE-D3(BJ)": 5.6, "CCSD(T)": 5.7, "ωB97M-V in C-PCM": 6.8}}], "another_path": {"mechanism": "associative: the centre takes a new group, and the bond breaks afterwards", "points": ["the reactants' complex", {"point": "saddle 4", "what": "Between the two ends of its descents, Si3–O8 forms.", "unstable_mode_per_cm": "34i", "that_mode_mostly_changes": ["Si3–O8"], "free_energy_at_25_C_kJ_per_mol": {"ωB97M-V": 30.4, "PBE0-D3(BJ)": 32.6, "r²SCAN-D4": 27.3, "LC-ωPBE-D3(BJ)": 35.3, "CCSD(T)": 32.9, "ωB97M-V in C-PCM": 32.5}, "energy_without_thermal_terms_by_ωB97M-V_kJ_per_mol": -28.9, "centre": "Si3", "centre's_charge": 2.05, "centre's_neighbours": [{"atoms": "Si3–N2", "group": "NH(C), which leaves", "length_ang": 1.654, "bond_order": 0.9, "charge": -0.9, "hydrogen_bonds_accepted": 0}, {"atoms": "Si3–F4", "group": "F", "length_ang": 1.598, "bond_order": 0.64, "charge": -0.58, "hydrogen_bonds_accepted": 0, "angle_from_the_leaving_atom": 116}, {"atoms": "Si3–F5", "group": "F", "length_ang": 1.602, "bond_order": 0.63, "charge": -0.58, "hydrogen_bonds_accepted": 0, "angle_from_the_leaving_atom": 109}, {"atoms": "Si3–F6", "group": "F", "length_ang": 1.601, "bond_order": 0.64, "charge": -0.58, "hydrogen_bonds_accepted": 0, "angle_from_the_leaving_atom": 119}, {"atoms": "Si3–O8", "group": "OH₂", "length_ang": 3.107, "bond_order": 0.05, "charge": -0.84, "hydrogen_bonds_accepted": 0, "angle_from_the_leaving_atom": 77}], "other_imaginary_modes_counted_as_real_per_cm": ["25i"]}, {"point": "intermediate 4", "what": "an adduct", "molecules": "SiCH₆NOF₃ + F⁻ + 2 H₂O", "free_energy_at_25_C_kJ_per_mol": {"ωB97M-V": 13.0, "PBE0-D3(BJ)": 12.8, "r²SCAN-D4": 5.2, "LC-ωPBE-D3(BJ)": 14.6, "CCSD(T)": 19.7, "ωB97M-V in C-PCM": 4.6}, "energy_without_thermal_terms_by_ωB97M-V_kJ_per_mol": -57.5, "centre": "Si3", "centre's_charge": 1.96, "centre's_neighbours": [{"atoms": "Si3–N2", "group": "NH(C), which leaves", "length_ang": 1.701, "bond_order": 0.82, "charge": -0.89, "hydrogen_bonds_accepted": 0}, {"atoms": "Si3–F4", "group": "F", "length_ang": 1.645, "bond_order": 0.57, "charge": -0.61, "hydrogen_bonds_accepted": 0, "angle_from_the_leaving_atom": 124}, {"atoms": "Si3–F5", "group": "F", "length_ang": 1.646, "bond_order": 0.58, "charge": -0.61, "hydrogen_bonds_accepted": 0, "angle_from_the_leaving_atom": 123}, {"atoms": "Si3–F6", "group": "F", "length_ang": 1.687, "bond_order": 0.53, "charge": -0.64, "hydrogen_bonds_accepted": 0, "angle_from_the_leaving_atom": 94}, {"atoms": "Si3–O8", "group": "OH₂", "length_ang": 1.835, "bond_order": 0.45, "charge": -0.77, "hydrogen_bonds_accepted": 0, "angle_from_the_leaving_atom": 92}]}, {"point": "saddle 5", "what": "Between the two ends of its descents, H19 moves from O8 to O10 and H20 moves from O10 to F7.", "unstable_mode_per_cm": "608i", "that_mode_mostly_changes": ["O8–H19", "O10–H19", "F7–H20"], "free_energy_at_25_C_kJ_per_mol": {"ωB97M-V": 29.3, "PBE0-D3(BJ)": 24.3, "r²SCAN-D4": 14.5, "LC-ωPBE-D3(BJ)": 27.4, "CCSD(T)": 39.4, "ωB97M-V in C-PCM": 22.5}, "energy_without_thermal_terms_by_ωB97M-V_kJ_per_mol": -34.6, "centre": "Si3", "centre's_charge": 1.95, "centre's_neighbours": [{"atoms": "Si3–N2", "group": "NH(C), which leaves", "length_ang": 1.707, "bond_order": 0.81, "charge": -0.89, "hydrogen_bonds_accepted": 0}, {"atoms": "Si3–F4", "group": "F", "length_ang": 1.653, "bond_order": 0.57, "charge": -0.62, "hydrogen_bonds_accepted": 0, "angle_from_the_leaving_atom": 124}, {"atoms": "Si3–F5", "group": "F", "length_ang": 1.655, "bond_order": 0.57, "charge": -0.62, "hydrogen_bonds_accepted": 0, "angle_from_the_leaving_atom": 122}, {"atoms": "Si3–F6", "group": "F", "length_ang": 1.701, "bond_order": 0.51, "charge": -0.65, "hydrogen_bonds_accepted": 0, "angle_from_the_leaving_atom": 93}, {"atoms": "Si3–O8", "group": "OH", "length_ang": 1.788, "bond_order": 0.51, "charge": -0.83, "hydrogen_bonds_accepted": 1, "angle_from_the_leaving_atom": 93}], "other_changing_bonds": [{"atoms": "F7–H20", "length_ang": 1.269, "bond_order": 0.3}, {"atoms": "O8–H19", "length_ang": 1.273, "bond_order": 0.36}, {"atoms": "O10–H19", "length_ang": 1.154, "bond_order": 0.48}, {"atoms": "O10–H20", "length_ang": 1.108, "bond_order": 0.53}]}, {"point": "intermediate 5", "what": "an adduct", "molecules": "SiCH₅NOF₃⁻ + HF + 2 H₂O", "free_energy_at_25_C_kJ_per_mol": {"ωB97M-V": -0.3, "PBE0-D3(BJ)": -0.7, "r²SCAN-D4": -7.6, "LC-ωPBE-D3(BJ)": 1.4, "CCSD(T)": 5.1, "ωB97M-V in C-PCM": -4.5}, "energy_without_thermal_terms_by_ωB97M-V_kJ_per_mol": -73.4, "centre": "Si3", "centre's_charge": 1.95, "centre's_neighbours": [{"atoms": "Si3–N2", "group": "NH(C), which leaves", "length_ang": 1.748, "bond_order": 0.71, "charge": -0.85, "hydrogen_bonds_accepted": 1}, {"atoms": "Si3–F4", "group": "F", "length_ang": 1.649, "bond_order": 0.58, "charge": -0.61, "hydrogen_bonds_accepted": 0, "angle_from_the_leaving_atom": 120}, {"atoms": "Si3–F5", "group": "F", "length_ang": 1.721, "bond_order": 0.49, "charge": -0.66, "hydrogen_bonds_accepted": 0, "angle_from_the_leaving_atom": 90}, {"atoms": "Si3–F6", "group": "F", "length_ang": 1.718, "bond_order": 0.47, "charge": -0.63, "hydrogen_bonds_accepted": 1, "angle_from_the_leaving_atom": 92}, {"atoms": "Si3–O10", "group": "OH", "length_ang": 1.674, "bond_order": 0.71, "charge": -0.93, "hydrogen_bonds_accepted": 0, "angle_from_the_leaving_atom": 123}], "imaginary_modes_counted_as_real_per_cm": ["13i"]}, {"point": "saddle 6", "what": "Between the two ends of its descents, H16 moves from F7 to O8 and H20 moves from O8 to N2.", "unstable_mode_per_cm": "617i", "that_mode_mostly_changes": ["N2–H20", "F7–H16", "O8–H20", "O8–H16"], "free_energy_at_25_C_kJ_per_mol": {"ωB97M-V": 3.8, "PBE0-D3(BJ)": -2.1, "r²SCAN-D4": -13.1, "LC-ωPBE-D3(BJ)": 1.3, "CCSD(T)": 14.1, "ωB97M-V in C-PCM": -1.8}, "energy_without_thermal_terms_by_ωB97M-V_kJ_per_mol": -63.0, "centre": "Si3", "centre's_charge": 1.96, "centre's_neighbours": [{"atoms": "Si3–N2", "group": "NH(C), which leaves", "length_ang": 1.782, "bond_order": 0.64, "charge": -0.8, "hydrogen_bonds_accepted": 1}, {"atoms": "Si3–F4", "group": "F", "length_ang": 1.723, "bond_order": 0.48, "charge": -0.67, "hydrogen_bonds_accepted": 0, "angle_from_the_leaving_atom": 88}, {"atoms": "Si3–F5", "group": "F", "length_ang": 1.652, "bond_order": 0.58, "charge": -0.61, "hydrogen_bonds_accepted": 0, "angle_from_the_leaving_atom": 119}, {"atoms": "Si3–F6", "group": "F", "length_ang": 1.7, "bond_order": 0.5, "charge": -0.66, "hydrogen_bonds_accepted": 0, "angle_from_the_leaving_atom": 92}, {"atoms": "Si3–O10", "group": "OH", "length_ang": 1.659, "bond_order": 0.74, "charge": -0.94, "hydrogen_bonds_accepted": 0, "angle_from_the_leaving_atom": 121}], "other_changing_bonds": [{"atoms": "N2–H20", "length_ang": 1.435, "bond_order": 0.3}, {"atoms": "F7–H16", "length_ang": 1.182, "bond_order": 0.37}, {"atoms": "O8–H16", "length_ang": 1.169, "bond_order": 0.46}, {"atoms": "O8–H20", "length_ang": 1.118, "bond_order": 0.54}]}, {"point": "intermediate 6", "what": "an adduct", "molecules": "SiCH₆NOF₃ + F⁻ + 2 H₂O", "free_energy_at_25_C_kJ_per_mol": {"ωB97M-V": -44.8, "PBE0-D3(BJ)": -42.9, "r²SCAN-D4": -52.8, "LC-ωPBE-D3(BJ)": -42.7, "CCSD(T)": -40.9, "ωB97M-V in C-PCM": -49.6}, "energy_without_thermal_terms_by_ωB97M-V_kJ_per_mol": -127.9, "centre": "Si3", "centre's_charge": 2.0, "centre's_neighbours": [{"atoms": "Si3–N2", "group": "NH₂(C), which leaves", "length_ang": 1.949, "bond_order": 0.45, "charge": -0.64, "hydrogen_bonds_accepted": 0}, {"atoms": "Si3–F4", "group": "F", "length_ang": 1.68, "bond_order": 0.54, "charge": -0.64, "hydrogen_bonds_accepted": 0, "angle_from_the_leaving_atom": 174}, {"atoms": "Si3–F5", "group": "F", "length_ang": 1.64, "bond_order": 0.58, "charge": -0.61, "hydrogen_bonds_accepted": 0, "angle_from_the_leaving_atom": 87}, {"atoms": "Si3–F6", "group": "F", "length_ang": 1.641, "bond_order": 0.58, "charge": -0.61, "hydrogen_bonds_accepted": 0, "angle_from_the_leaving_atom": 86}, {"atoms": "Si3–O9", "group": "OH", "length_ang": 1.631, "bond_order": 0.79, "charge": -0.95, "hydrogen_bonds_accepted": 0, "angle_from_the_leaving_atom": 93}]}, {"point": "saddle 7", "what": "Between the two ends of its descents, Si3–F7 forms.", "unstable_mode_per_cm": "113i", "that_mode_mostly_changes": ["Si3–F7"], "free_energy_at_25_C_kJ_per_mol": {"ωB97M-V": -12.2, "PBE0-D3(BJ)": -4.5, "r²SCAN-D4": -19.6, "LC-ωPBE-D3(BJ)": -6.4, "CCSD(T)": -3.5, "ωB97M-V in C-PCM": -16.3}, "energy_without_thermal_terms_by_ωB97M-V_kJ_per_mol": -97.1, "centre": "Si3", "centre's_charge": 1.98, "centre's_neighbours": [{"atoms": "Si3–N2", "group": "NH₂(C), which leaves", "length_ang": 1.942, "bond_order": 0.45, "charge": -0.63, "hydrogen_bonds_accepted": 0}, {"atoms": "Si3–F4", "group": "F", "length_ang": 1.641, "bond_order": 0.57, "charge": -0.62, "hydrogen_bonds_accepted": 0, "angle_from_the_leaving_atom": 92}, {"atoms": "Si3–F5", "group": "F", "length_ang": 1.649, "bond_order": 0.57, "charge": -0.61, "hydrogen_bonds_accepted": 0, "angle_from_the_leaving_atom": 87}, {"atoms": "Si3–F6", "group": "F", "length_ang": 1.675, "bond_order": 0.55, "charge": -0.63, "hydrogen_bonds_accepted": 0, "angle_from_the_leaving_atom": 172}, {"atoms": "Si3–F7", "group": "F", "length_ang": 2.682, "bond_order": 0.1, "charge": -0.71, "hydrogen_bonds_accepted": 2, "angle_from_the_leaving_atom": 90}, {"atoms": "Si3–O9", "group": "OH", "length_ang": 1.666, "bond_order": 0.71, "charge": -0.94, "hydrogen_bonds_accepted": 0, "angle_from_the_leaving_atom": 86}]}, "intermediate 3", "saddle 3", "the products' complex"], "barrier_at_25_C_kJ_per_mol": {"ωB97M-V": 43.7, "PBE0-D3(BJ)": 43.4, "r²SCAN-D4": 44.6, "LC-ωPBE-D3(BJ)": 49.7, "CCSD(T)": 41.6, "ωB97M-V in C-PCM": 40.2}}, "net_reaction": {"about": "That bond's reaction with the neutral reagent, between separate molecules in the continuum with no explicit water, each at 1 mol/L but for water, which is pure. Against eight measured equilibria, ωB97M-V's net reactions are 28 kJ/mol (109%) too favourable for the four in which HF replaces a borate's OH, and 6 (47%) off on average for the rest. Against the NBS tables (Wagman et al., J. Phys. Chem. Ref. Data 11, Suppl. 2, 1982), ωB97M-V in SMD hydrates a lone HF 14 kJ/mol (43%) too weakly, and a water 4 kJ/mol (16%) too strongly, which by itself makes the side with HF too high.", "smiles": "CN[Si](F)(F)F + F >> CN + F[Si](F)(F)F", "free_energy_at_25_C_kJ_per_mol": {"ωB97M-V": -50.2, "PBE0-D3(BJ)": -47.2, "r²SCAN-D4": -56.9, "LC-ωPBE-D3(BJ)": -43.5, "CCSD(T)": -54.4, "ωB97M-V in C-PCM": -48.2}, "energy_without_thermal_terms_by_ωB97M-V_kJ_per_mol": -49.6}, "other_saddles_or_held_points": {"about": "These are the structures' own B3LYP-D4 energies, with no thermal terms, above the reactants' complex. None is on the paths above.", "list": [{"between": ["intermediate 6", "an adduct"], "is_a_saddle": true, "energy_kJ_per_mol": -51.3, "changing_bonds_ang": ["Si–O 2.75"]}, {"between": ["intermediate 3", "intermediate 1"], "is_a_saddle": true, "energy_kJ_per_mol": -18.6, "changing_bonds_ang": ["Si–O 2.75", "O–H 1.02"]}, {"between": ["intermediate 3", "an adduct"], "is_a_saddle": true, "energy_kJ_per_mol": -14.6, "changing_bonds_ang": ["Si–O 3.10"]}, {"between": ["intermediate 1", "an adduct"], "is_a_saddle": true, "energy_kJ_per_mol": -10.8, "changing_bonds_ang": ["N–H 1.29", "O–H 1.23"]}, {"between": ["the reactants' complex", "intermediate 5"], "is_a_saddle": true, "energy_kJ_per_mol": 4.9, "changing_bonds_ang": ["Si–O 2.83"]}]}, "starts_in_the_search": 8676, "series": ["SiF₃ bound to N, in which what changes is the group that leaves", "SiF₃–NHCH₃ with each etchant"], "structures_ang": {"the separate cluster": ["C -0.523 1.224 -0.554", "N -0.213 -0.210 -0.536", "Si 0.523 -1.045 0.690", "F 2.079 -0.759 0.933", "F -0.122 -0.730 2.115", "F 0.427 -2.613 0.435", "H -1.557 1.390 -0.894", "H 0.160 1.780 -1.216", "H -0.431 1.644 0.458", "H -0.342 -0.680 -1.432"], "the reactants' complex": ["C -1.723 0.383 -1.265", "N -0.311 0.362 -0.874", "Si 0.849 1.460 -1.290", "F 2.313 0.878 -1.025", "F 0.854 2.878 -0.545", "F 0.766 1.875 -2.830", "F 0.338 -1.305 1.318", "O 2.477 -2.090 0.025", "O -2.200 -1.856 1.605", "O 1.195 0.944 2.349", "H -2.370 0.728 -0.441", "H -1.878 1.055 -2.122", "H -2.052 -0.624 -1.565", "H -0.095 -0.285 -0.100", "H 2.752 -1.291 -0.448", "H 1.662 -1.809 0.520", "H -1.234 -1.648 1.492", "H -2.646 -1.304 0.946", "H 0.456 1.563 2.263", "H 0.848 0.086 1.987"], "held point 1": ["C 0.062 2.574 -0.456", "N 0.166 1.221 0.094", "Si 1.527 0.408 0.565", "F 2.698 1.435 0.915", "F 1.315 -0.504 1.857", "F 2.184 -0.607 -0.486", "F -1.188 -1.297 -0.124", "O -0.767 -0.823 -2.661", "O -2.188 -0.647 2.197", "O 0.256 -3.424 0.296", "H -0.803 3.099 -0.020", "H -0.054 2.564 -1.552", "H 0.963 3.154 -0.214", "H -0.647 0.619 -0.061", "H -0.056 -0.166 -2.672", "H -0.926 -1.000 -1.695", "H -1.616 0.064 2.519", "H -1.804 -0.892 1.313", "H -0.282 -2.602 0.133", "H 1.160 -3.177 0.052"], "intermediate 1": ["C -1.320 0.656 -1.013", "N -0.418 -0.458 -1.321", "Si 1.281 -0.379 -1.620", "F 2.374 -0.891 -0.502", "F 1.962 0.194 -3.002", "F 1.398 1.196 -0.955", "F 1.257 -1.941 -2.290", "O -0.722 -1.806 1.154", "O -0.677 0.322 2.874", "O 1.309 1.917 1.728", "H -2.318 0.263 -0.766", "H -0.959 1.219 -0.143", "H -1.432 1.365 -1.853", "H -0.885 -1.184 -1.861", "H 0.040 -2.384 1.313", "H -0.545 -1.388 0.269", "H -1.549 0.739 2.808", "H -0.722 -0.460 2.268", "H 0.594 1.368 2.123", "H 1.331 1.653 0.788"], "saddle 1": ["C -1.617 1.158 -0.182", "N -0.443 0.360 0.177", "Si 0.806 -0.155 -0.975", "F 1.863 -0.405 0.348", "F -0.098 0.353 -2.303", "F 2.174 -0.101 -1.949", "F 0.478 -1.767 -1.188", "O 1.101 -2.253 2.315", "O 1.528 2.128 -0.814", "O -1.528 -1.833 1.415", "H -1.369 2.148 -0.610", "H -2.238 1.329 0.712", "H -2.236 0.627 -0.919", "H -1.137 -1.056 0.896", "H 1.493 -1.631 1.673", "H 0.145 -2.222 2.087", "H 0.792 2.757 -0.873", "H 2.082 2.323 -1.586", "H -1.771 -2.487 0.743", "H -0.024 0.725 1.031"], "intermediate 2": ["C -1.792 1.027 -0.613", "N -1.091 -0.228 -0.331", "Si 0.301 -0.796 -1.360", "F 0.731 -1.901 -0.134", "F 0.054 0.382 -2.561", "F 1.749 -1.226 -2.170", "F -0.581 -1.971 -2.207", "O 2.001 0.212 2.053", "O 1.409 0.563 -0.474", "O -0.609 -0.179 2.270", "H -1.087 1.870 -0.563", "H -2.574 1.207 0.145", "H -2.274 1.058 -1.607", "H -1.781 -0.982 -0.310", "H 2.458 -0.621 2.246", "H 1.038 0.048 2.278", "H 2.217 0.754 -0.978", "H 1.700 0.380 0.476", "H -1.091 0.593 2.602", "H -0.778 -0.192 1.236"], "saddle 2": ["C -1.715 1.112 -0.495", "N -1.096 -0.197 -0.238", "Si 0.237 -0.846 -1.347", "F 0.677 -1.936 -0.118", "F -0.057 0.312 -2.550", "F 1.596 -1.363 -2.240", "F -0.771 -1.986 -2.089", "O 2.009 0.262 1.947", "O 1.416 0.468 -0.558", "O -0.520 -0.190 2.224", "H -0.946 1.897 -0.481", "H -2.448 1.344 0.296", "H -2.231 1.161 -1.467", "H -1.839 -0.899 -0.245", "H 2.492 -0.545 2.183", "H 1.034 0.079 2.180", "H 2.211 0.628 -1.089", "H 1.720 0.338 0.407", "H -1.007 0.556 2.602", "H -0.762 -0.195 1.078"], "intermediate 3": ["C -1.657 0.042 -1.374", "N -0.844 0.766 -0.373", "Si 1.104 0.997 -0.662", "F 0.910 0.705 -2.327", "F 0.758 2.651 -0.921", "F 2.763 1.296 -0.846", "F 1.188 1.301 1.028", "O 1.326 -0.709 -0.345", "O -0.161 -2.237 1.277", "O -0.115 -0.079 3.065", "H -1.218 -0.947 -1.552", "H -1.666 0.603 -2.315", "H -2.688 -0.080 -1.012", "H -1.245 1.697 -0.232", "H 0.414 -1.709 0.654", "H 1.505 -1.202 -1.157", "H 0.388 -2.984 1.558", "H -0.188 -0.912 2.547", "H 0.377 0.505 2.457", "H -0.951 0.295 0.530"], "saddle 3": ["C -1.586 1.774 0.335", "N -0.322 1.572 -0.371", "Si 1.661 -0.373 1.269", "F 2.065 -1.142 -0.187", "F 2.671 -1.309 2.152", "F 2.548 0.919 0.766", "F 1.160 0.537 2.602", "O -1.379 -1.653 -1.057", "O 0.141 -1.078 1.153", "O 0.791 -0.934 -2.685", "H -2.458 1.961 -0.322", "H -1.816 0.888 0.947", "H -1.496 2.630 1.023", "H -0.087 2.400 -0.922", "H 1.401 -0.927 -1.925", "H -1.536 -2.608 -1.068", "H -0.832 -1.492 -0.249", "H -0.473 -0.768 1.835", "H -0.400 0.802 -1.035", "H -0.055 -1.200 -2.262"], "the products' complex": ["C 1.834 -0.956 -1.566", "N 0.444 -0.449 -1.591", "Si -0.755 -0.106 1.941", "F -0.479 0.881 3.331", "F -2.378 -0.354 2.485", "F 0.866 0.186 1.448", "F -0.240 -1.474 2.866", "O -1.264 1.285 0.982", "O 0.163 2.317 -0.977", "O -1.022 -1.190 0.546", "H 1.820 -2.053 -1.601", "H 2.310 -0.623 -0.637", "H 2.386 -0.566 -2.430", "H -0.415 1.979 -0.227", "H 0.411 0.592 -1.538", "H -2.226 1.345 0.921", "H -0.430 2.828 -1.547", "H -0.042 -0.733 -2.448", "H -0.860 -2.109 0.797", "H -0.124 -0.799 -0.755"], "saddle 4": ["C 0.698 -0.921 -1.625", "N 0.667 -0.517 -0.217", "Si 1.787 -0.861 0.951", "F 2.269 0.382 1.832", "F 3.117 -1.416 0.251", "F 1.444 -1.993 2.030", "F -1.731 0.985 0.409", "O -0.628 0.167 2.614", "O -0.256 2.876 -0.634", "O -2.980 -0.639 -1.205", "H 1.686 -1.319 -1.893", "H 0.493 -0.056 -2.275", "H -0.051 -1.701 -1.840", "H -0.192 -0.020 0.045", "H 0.613 2.457 -0.724", "H -1.109 0.536 1.826", "H -0.830 2.166 -0.240", "H -0.216 0.935 3.034", "H -2.284 -1.040 -1.745", "H -2.498 -0.020 -0.594"], "intermediate 4": ["C -2.155 1.546 0.735", "N -0.891 0.829 0.586", "Si 0.448 0.790 1.635", "F 1.718 1.831 1.541", "F 0.663 -0.399 2.754", "F -0.281 1.768 2.802", "F 1.944 0.552 -1.699", "O 1.390 -0.271 0.472", "O 0.570 -1.362 -2.819", "O 0.304 -2.559 -0.378", "H -2.067 2.626 0.511", "H -2.901 1.124 0.045", "H -2.553 1.451 1.755", "H -0.638 -2.623 -0.155", "H 1.134 -1.835 -3.449", "H 1.661 0.140 -0.496", "H 1.130 -0.612 -2.473", "H -0.784 0.399 -0.327", "H 0.980 -1.161 0.276", "H 0.328 -2.234 -1.315"], "saddle 5": ["C -2.205 1.554 -0.232", "N -0.980 0.829 0.088", "Si -0.097 0.795 1.549", "F -0.371 -0.289 2.767", "F 1.146 1.843 1.860", "F -1.161 1.880 2.314", "F 1.417 -2.336 -2.074", "O 1.090 -0.374 0.901", "O 2.378 0.048 -1.487", "O 0.457 -2.565 0.085", "H -3.100 1.133 0.263", "H -2.140 2.614 0.057", "H -2.381 1.518 -1.318", "H -0.508 -2.632 0.009", "H 2.033 -0.830 -1.805", "H 1.602 -0.062 0.115", "H 1.924 0.710 -2.030", "H -0.684 0.198 -0.649", "H 0.708 -1.532 0.532", "H 0.871 -2.503 -0.941"], "intermediate 5": ["C 1.546 0.833 -0.740", "N 0.264 1.231 -0.143", "Si -1.316 0.911 -0.819", "F -1.821 1.715 -2.168", "F -1.976 2.167 0.153", "F -0.701 -0.332 -1.834", "F 0.727 -2.444 1.727", "O 0.157 -2.822 -0.987", "O 0.318 -0.126 2.205", "O -2.367 -0.210 -0.157", "H 1.699 1.247 -1.752", "H 2.371 1.184 -0.101", "H 1.618 -0.260 -0.807", "H 0.321 2.173 0.242", "H 0.275 0.402 1.332", "H 0.568 -1.446 1.937", "H -0.148 -1.940 -1.279", "H 1.051 0.256 2.711", "H -2.947 0.166 0.521", "H 0.360 -2.706 -0.039"], "saddle 6": ["C -0.176 -2.647 -0.046", "N -0.422 -1.234 0.299", "Si 0.661 -0.268 1.332", "F -0.672 0.776 1.650", "F 0.738 -0.593 2.950", "F 1.955 -1.343 1.084", "F -1.187 2.207 -1.743", "O -0.610 -0.062 -1.960", "O 0.365 3.382 0.047", "O 1.571 0.972 0.712", "H 0.751 -2.738 -0.626", "H -0.090 -3.290 0.845", "H -1.006 -3.020 -0.664", "H -1.387 -1.123 0.617", "H 0.253 -0.121 -2.400", "H -0.886 1.069 -1.850", "H -0.261 2.995 -0.618", "H -0.201 3.753 0.739", "H 1.106 1.832 0.592", "H -0.503 -0.549 -0.960"], "intermediate 6": ["C -2.168 0.052 -0.308", "N -0.691 0.041 -0.176", "Si 0.379 0.500 -1.739", "F 1.144 0.908 -3.178", "F -0.407 1.940 -1.741", "F -0.347 -0.770 -2.483", "F 2.068 -0.361 1.498", "O 0.341 1.410 2.292", "O 1.790 0.319 -0.942", "O 0.525 -2.412 1.082", "H -2.506 1.059 -0.580", "H -2.474 -0.655 -1.089", "H -2.632 -0.240 0.645", "H -0.402 -0.897 0.148", "H 1.186 -1.695 1.289", "H 1.070 0.768 2.069", "H -0.432 0.668 0.603", "H 1.865 0.055 0.025", "H 0.725 2.288 2.152", "H 0.965 -2.978 0.430"], "saddle 7": ["C 0.722 -0.878 2.441", "N 0.420 -0.878 0.990", "Si 1.173 0.497 -0.156", "F 2.701 0.087 0.281", "F 0.733 1.573 1.014", "F 1.618 1.772 -1.148", "F -1.304 1.301 -0.797", "O -2.474 -0.513 0.531", "O 0.761 -0.499 -1.425", "O -0.824 0.913 -3.264", "H 0.281 0.012 2.904", "H 0.304 -1.779 2.911", "H 1.809 -0.861 2.592", "H -0.476 1.734 -3.644", "H 0.713 -1.775 0.590", "H -2.825 -1.166 -0.093", "H -0.609 -0.864 0.865", "H 0.444 -0.040 -2.230", "H -2.083 0.219 -0.043", "H -1.084 1.145 -2.319"]}, "run_times": ["search by a learned potential (OrbMol-v2) plus a model of solvation, 2 runs (10 to 20 atoms): 170 to 1,150 s each on 16 vCPUs (Intel Xeon).", "convergence of saddles, with the descents to their ends, by B3LYP-D4 in C-PCM water, in PySCF, 14 runs (20 atoms): 185 to 662 s each on 8 vCPUs (AMD EPYC, Intel Xeon).", "relaxation of the lowest candidates by B3LYP-D4 in C-PCM water, in PySCF, 9 runs (20 atoms): 108 to 315 s each on 8 vCPUs (AMD EPYC, Intel Xeon).", "vibrations by B3LYP-D4 in C-PCM water, in PySCF, 16 runs (20 atoms): 237 to 681 s each on 16 vCPUs (AMD EPYC, Intel Xeon).", "def2-TZVPD single points in PySCF, in four functionals in SMD water, and in ωB97M-V also in C-PCM and a vacuum, 26 runs (2 to 20 atoms): 11 to 614 s each on 4 vCPUs (AMD EPYC, Intel Xeon).", "search by a learned potential (OrbMol-v2) plus a model of solvation, 4 runs (2 to 10 atoms): 11 to 240 s each on 4 vCPUs (AMD EPYC, Intel Xeon).", "relaxation of the lowest candidates by B3LYP-D4 in C-PCM water, in PySCF, 5 runs (2 to 10 atoms): 12 to 149 s each on 4 vCPUs (AMD EPYC, Intel Xeon).", "vibrations by B3LYP-D4 in C-PCM water, in PySCF, 5 runs (2 to 10 atoms): 7 to 120 s each on 4 vCPUs (AMD EPYC, Intel Xeon)."]}